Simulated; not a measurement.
{"formula": "Sr2As2O7", "space_group": "C2/m", "property": "band gap", "method": {"name": "HSE06, without phonons or spin–orbit coupling, but for the values that name the coupling", "program": "dft"}, "notes": ["Coordinates of k are in the reciprocal axes of the conventional cell."], "structure": {"cell": {"a": 7.384, "b": 9.842, "c": 5, "beta": 100.58}, "sites": [["Sr", "4g", 0, 0.3047, 0], ["As", "4i", 0.2199, 0, 0.4143], ["O", "2c", 0, 0, 0.5], ["O", "4i", 0.367, 0, 0.7099], ["O", "8j", 0.2317, 0.1417, 0.2342]], "relaxed_in": "r²SCAN", "starting_structure": "a calculated one, made by putting other elements into a structure from the Materials Project or the Crystallography Open Database and relaxing it with the learned potential PET-OMat"}, "values": {"band_gap_eV": 5.54, "gap_type": "indirect", "valence_top_at": "zone-boundary point k = (0, 0, 0.5)", "conduction_bottom_at": "Γ", "least_direct_gap_eV": 5.61, "least_direct_gap_at": "Γ", "band_gap_with_spin_orbit_eV": 5.54}, "ground_state": {"method": "r²SCAN", "program": "dft", "energy_above_hull_meV_per_atom": 38, "band_gap_eV": 4.32, "magnetic_order": "none"}, "notes_on_the_results": {"notes": ["Spin–orbit coupling doesn't change the gap in r²SCAN on this structure, and so is taken not to change HSE06's."], "on_the_method": {"known_error": "In our tests on crystals other than halides to which it gave 4 to 6 eV, HSE06 missed 14 measured band gaps by 0.4 eV on average, nearly always too narrow, and 28 edges of absorption by as much, either way."}}, "run_times": {"this_property": ["HSE06 single point with band energies (11 atoms, 36 k-points, bands at 4 k-points): 10 s on 16 vCPUs (AMD EPYC).", "r²SCAN+SOC single point with band energies (11 atoms, 48 k-points, with a search for the band edges over many further k-points): 8 s on 16 vCPUs (AMD EPYC).", "Together these used 4.8 vCPU-minutes.", "Of these, the runs added for a study of the band edges with spin–orbit coupling (methods run: r²SCAN+SOC) used 2.1 vCPU-minutes.", "A calculation may also rest on runs that weren't added for it."]}}